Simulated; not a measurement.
{"title": "Co-reactant's ligand exchange, on α-cristobalite SiO₂(101) with 4.9 single silanols per nm²: first AlEt₃ monomer binds at O–H and loses Et as C₂H₆; and in this step H₂O replaces the grafted group's Et with OH, releasing C₂H₆", "sort": "co-reactant's ligand exchange", "process": "Steps of this sort occur in a co-reactant's half-cycle of atomic layer deposition. These molecules and this surface are one of many combinations that were calculated for comparison, and need not be a working process.", "equation": "O–AlEt₂* + H₂O → O–AlEt(OH)* + C₂H₆", "notation": "A star marks what is bound to the surface. The atoms before a grafted atom count the surface's hydrogens that its ligands have taken, and it may be bonded to more. Et is ethyl.", "surface": "α-cristobalite SiO₂(101) with 4.9 single silanols per nm², carrying the product of O–H* + AlEt₃ → O–AlEt₂* + C₂H₆. Its Al atom is bonded to one O and one OH of the face's own", "molecules": ["AlEt₃, triethylaluminium", "H₂O, water", "C₂H₆, ethane"], "series": [{"series": "on several surfaces: first AlEt₃ monomer binds at X–H and loses Et as C₂H₆; and in this step H₂O replaces the grafted group's Et with OH, releasing C₂H₆", "what_changes": "the surface", "here": "α-cristobalite SiO₂(101) with 4.9 single silanols per nm²"}, {"series": "on α-cristobalite SiO₂(101) with 4.9 single silanols per nm²: first MEt₃ binds at O–H and loses Et as C₂H₆; and in this step H₂O replaces the grafted group's Et with OH, releasing C₂H₆", "what_changes": "the central atom M", "here": "Al"}, {"series": "on α-cristobalite SiO₂(101) with 4.9 single silanols per nm²: first AlL₃ binds at O–H and loses L as HL; and in this step H₂O replaces the grafted group's L with OH, releasing HL", "what_changes": "the ligand L", "here": "Et"}, {"series": "on α-cristobalite SiO₂(101) with 4.9 single silanols per nm²: first a precursor of Al binds at O–H and loses Et as C₂H₆; and in this step H₂O replaces the grafted group's Et with OH, releasing C₂H₆", "what_changes": "the rest of the precursor", "here": "AlEt₃ monomer"}, {"series": "on α-cristobalite SiO₂(101) with 4.9 single silanols per nm²: first AlEt₃ monomer binds at O–H and loses Et as C₂H₆; and in this step HY replaces the grafted group's Et with Y, releasing C₂H₆", "what_changes": "the molecule HY", "here": "H₂O"}, {"series": "on α-cristobalite SiO₂(101) with 4.9 single silanols per nm²: first AlEt₃ monomer binds at O–H and loses Et as C₂H₆; and in this step H₂O replaces the grafted group's Et with OH, releasing C₂H₆, with or without a helper, whose own adsorption counts in energies from the gas", "what_changes": "the helping molecule", "here": "none"}, {"series": "on α-cristobalite SiO₂(101) with 4.9 single silanols per nm²: H₂O replaces one Et of grafted AlEt₃ monomer after another", "what_changes": "the number of ligands already replaced", "here": 0}], "method": {"slab": "The slab was cut from the bulk crystal, with two sheets of tetrahedra. Its lowest layers are held at the bulk's places, and their cut bonds are capped with H. Its top was annealed with the learned potential PET-MAD-S 1.6, and r²SCAN+rVV10 then chose among several forms. The cell has r²SCAN+rVV10's own lattice constants. For this record DFT relaxed all but the 40 held atoms of the slab's 126 (AlSi₃₂C₄H₂₅O₆₄), in a periodic cell of 12.86 by 12.86 Å at 99° (1.63 nm²) that is 25 Å high.", "dft": "Plane-wave PAW DFT in our DFT code, with a cutoff of 540 eV (around which the plane waves fade out), the Γ point alone, Gaussian smearing of 0.01 eV and a dipole correction. Each gas is one molecule in a box, at the same cutoff. Structures were converged on r²SCAN+rVV10's own forces, to 0.03 eV/Å unless a doubt says otherwise, by our optimiser, in which a learned potential only chooses the next point. Each energy is then a single point with a search for lower electronic states, magnetic ones included. The values in HSE06-D3(BJ), rev-vdW-DF2, RPBE and ωB97M-V are such single points on r²SCAN+rVV10's structures, and not those methods' own minima or saddles. RPBE has no dispersion term, so can put a state that dispersion binds, as it does a large adsorbed molecule, far too high.", "search": "Paths were searched with the potential PET-MAD (PET-MAD-S 1.6, learned from r²SCAN without spin), with D3(BJ) added. From 6 choices of reacting atoms it relaxed 215 poses with the bonds half made, tried to climb from 32 of them to saddles, and drove the bonds from 20 other starts, and found 45 paths, repeats included. The choices were of these sorts: at the grafted Al, with the molecule's hydrogen going straight to the Et; at the grafted Al, with the molecule's proton passed on by an OH bonded to one Si; at the grafted Al, with the molecule's proton passed on by an OH bonded to one Al and one Si. A second learned potential made 161 further searches for saddles and relaxed 200 poses of the adsorbed gas. The path that is given began as the second potential's proposal. 10 of the lowest paths were then tried in DFT. The record gives one that runs downhill from the gas if there is one, and otherwise the lowest, preferring those without side reactions. Each saddle has a negative curvature in DFT, and was followed down on both sides. A lower path, or another reaction altogether, may exist. Any barrier between the gas and the path's start wasn't searched for in DFT.", "clusters": "A value “on a cluster” is the slab's in ωB97M-V, plus the named method's less ωB97M-V's on C3H15AlO3Si, which is cut from each structure around the reacting atoms, with H on its 5 cut bonds. A gas is its own cluster. Those runs are our DFT code's, all-electron and scalar-relativistic, with the functionals in x2c-TZVPPall with added diffuse functions, and with no counterpoise correction. CCSD(T) is on restricted Hartree–Fock orbitals, with a frozen core and frozen natural orbitals, in x2c-TZVPPall, and MP2 adds the step to x2c-QZVPPall with diffuse functions, without extrapolating. Whatever the cluster leaves out, such as most of a molecule's binding by dispersion, stays the hybrid's. As a test of the cut, the change from r²SCAN+rVV10 to ωB97M-V in the barrier differs by 0.02 eV between cluster and slab, or 2% of that value.", "zero_point_terms": "They are harmonic, from the vibrations of 18 atoms at and around the reacting bonds, with all the others held. Each is for r²SCAN+rVV10's own states, and needn't suit a method whose value is between others.", "warnings": "The optimiser's points go through the program's interface for dynamics, which can warn of a trajectory's energy whenever the search jumps to an unrelated structure. A real change of electronic state at a given structure shows against its single point, and is then listed as a doubt."}, "known_errors": ["This sort of step missed our check against measurements. Against 4 measured apparent activation energies, of silanes with silica's OH and of water with Al–CH₃, with zero-point terms added, r²SCAN+rVV10 was off by 0.27 eV on average (31% of their mean size), and too low in 2. On the same structures the error was 0.26 eV (30%) in HSE06-D3(BJ), 0.28 eV (33%) in rev-vdW-DF2, 0.48 eV (56%) in RPBE. Of 5 differences over 0.3 eV between those cases, r²SCAN+rVV10 had the right sign in 3, and was off by 0.45 eV (55%) on average. One reference was measured in supercritical CO₂, and one is our slope through two measured rates. No barrier of a metal precursor, or on a nitride, was checked. As a rough test of energies, one molecule's ligand exchanges in r²SCAN+rVV10 released this share of a whole cycle's measured heat, which includes the film's condensation: 72% for Al₂O₃.", "In 97 random steps of this kind, searched with one potential, a second search with twice the tries found a path more than 0.1 eV lower, or one with no barrier, in 16, where barriers averaged 0.9 eV. Three slower ones hadn't ended, and neither search can find a mechanism that wasn't among its routes.", "On our structures, mostly of non-metals, VASP's single points repeated 133 of r²SCAN+rVV10's barriers to 0.008 eV on average (1% of their mean size), and 159 reaction energies to 0.012 eV (1%). A finer k-mesh moved such values by under 0.01 eV on average (under 1%), and by 0.17 eV at most.", "Energies are electronic ones, extrapolated to no smearing, with no zero-point, thermal or entropy terms and no spin–orbit coupling. They hold for this slab and coverage, and the slab's size wasn't varied for this case."], "reacting_bonds": {"site_and_mechanism": "at the grafted Al, with the molecule's proton passed on by an OH bonded to one Al and one Si", "bonds_to_form": ["Al112–O127", "H128–O104", "H108–C114"], "bonds_to_break": ["O127–H128", "O104–H108", "Al112–C114"]}, "outcome": "One saddle was found on the path.", "values": [{"quantity": "barrier", "definition": "The energy of the saddle less that of the adsorbed complex. The path itself starts 0.06 eV above the latter, and no barrier between those two was calculated.", "eV": {"r²SCAN+rVV10": 0.68, "CCSD(T) on a cluster": 0.97, "HSE06-D3(BJ)": 0.8, "rev-vdW-DF2": 0.65, "RPBE": 0.71, "ωB97M-V": 0.94}, "agreement": "The slab's 4 methods with dispersion span 0.29 eV, or 43% of r²SCAN+rVV10's value.", "zero_point_term_to_add_eV": {"r²SCAN+rVV10": -0.13}}, {"quantity": "saddle's energy from the gas", "definition": "The energy of the saddle less that of the reactants apart. It's negative where the saddle lies below the gas's level.", "eV": {"r²SCAN+rVV10": -0.34, "CCSD(T) on a cluster": 0.02, "HSE06-D3(BJ)": -0.21, "rev-vdW-DF2": -0.27, "RPBE": 0.07, "ωB97M-V": -0.01}, "agreement": "The slab's 4 methods with dispersion agree on the sign, and span 0.33 eV, or 97% of r²SCAN+rVV10's value. RPBE, without dispersion, has the opposite sign to r²SCAN+rVV10.", "zero_point_term_to_add_eV": {"r²SCAN+rVV10": -0.02}}, {"quantity": "reverse barrier", "definition": "The energy of the saddle less that of the path's end.", "eV": {"r²SCAN+rVV10": 1.1, "CCSD(T) on a cluster": 1.34, "HSE06-D3(BJ)": 1.15, "rev-vdW-DF2": 1.08, "RPBE": 1.25, "ωB97M-V": 1.32}, "agreement": "The slab's 4 methods with dispersion span 0.24 eV, or 22% of r²SCAN+rVV10's value.", "zero_point_term_to_add_eV": {"r²SCAN+rVV10": -0.13}}, {"quantity": "adsorption energy", "definition": "The energy of the adsorbed complex less that of the reactants apart. It's negative where the gas binds. The value includes a change of the surface's own, in which O104–Al112 parted. Only places near the reacting sites were searched.", "eV": {"r²SCAN+rVV10": -1.02, "CCSD(T) on a cluster": -0.95, "HSE06-D3(BJ)": -1.01, "rev-vdW-DF2": -0.92, "RPBE": -0.63, "ωB97M-V": -0.94}, "agreement": "The slab's 4 methods with dispersion agree on the sign, and span 0.10 eV, or 10% of r²SCAN+rVV10's value. RPBE, without dispersion, has the same sign as r²SCAN+rVV10.", "zero_point_term_to_add_eV": {"r²SCAN+rVV10": 0.11}}, {"quantity": "reaction energy", "definition": "The energy of the products apart less that of the reactants apart. It's negative where the step releases energy. The surface after was relaxed from this path's end, and may not be in its lowest form.", "eV": {"r²SCAN+rVV10": -1.07, "CCSD(T) on a cluster": -1.02, "HSE06-D3(BJ)": -1.05, "rev-vdW-DF2": -1.1, "RPBE": -1.31, "ωB97M-V": -0.99}, "agreement": "The slab's 4 methods with dispersion agree on the sign, and span 0.11 eV, or 10% of r²SCAN+rVV10's value. RPBE, without dispersion, has the same sign as r²SCAN+rVV10.", "zero_point_term_to_add_eV": {"r²SCAN+rVV10": 0.06}}, {"quantity": "reaction energy to the lowest product found", "definition": "The same equation's energy, to the lowest product of a separate search over sites and conformers, which a learned potential proposed and DFT relaxed. No path to that product was calculated. This case's series take this value. Its route or site, before it relaxed: at the grafted Al, with the molecule's hydrogen going straight to the Et. In it Al112 is bonded to O98, O127, C121 and O104; O127 is bonded to H129 and Al112.", "eV": {"r²SCAN+rVV10": -1.98, "HSE06-D3(BJ)": -1.86, "rev-vdW-DF2": -1.91, "RPBE": -2.0, "ωB97M-V": -1.89}, "agreement": "The slab's 4 methods with dispersion agree on the sign, and span 0.12 eV, or 6% of r²SCAN+rVV10's value. RPBE, without dispersion, has the same sign as r²SCAN+rVV10."}, {"quantity": "reaction energy before anything leaves", "definition": "The energy of the path's end less that of the reactants apart.", "eV": {"r²SCAN+rVV10": -1.43, "CCSD(T) on a cluster": -1.32, "HSE06-D3(BJ)": -1.36, "rev-vdW-DF2": -1.36, "RPBE": -1.17, "ωB97M-V": -1.32}, "agreement": "The slab's 4 methods with dispersion agree on the sign, and span 0.11 eV, or 8% of r²SCAN+rVV10's value. RPBE, without dispersion, has the same sign as r²SCAN+rVV10.", "zero_point_term_to_add_eV": {"r²SCAN+rVV10": 0.11}}, {"quantity": "desorption energy of what leaves", "definition": "The energy of the products apart less that of the path's end. It includes the surface's relaxation afterwards, and no barrier to it was searched for.", "eV": {"r²SCAN+rVV10": 0.37, "CCSD(T) on a cluster": 0.3, "HSE06-D3(BJ)": 0.31, "rev-vdW-DF2": 0.26, "RPBE": -0.14, "ωB97M-V": 0.33}, "agreement": "The slab's 4 methods with dispersion agree on the sign, and span 0.11 eV, or 30% of r²SCAN+rVV10's value. RPBE, without dispersion, has the opposite sign to r²SCAN+rVV10.", "zero_point_term_to_add_eV": {"r²SCAN+rVV10": -0.05}}], "rate_constants": {"about": "log₁₀ of rates in s⁻¹ over one saddle at one site, by harmonic transition-state theory. Each takes its method's energies, and r²SCAN+rVV10's quantum vibrations of the atoms that the zero-point terms cover, with those under 50 cm⁻¹ raised to that. The spread is that of the methods with dispersion. It isn't the whole error, since tunnelling, other paths, anharmonic motion and the other atoms' entropy are left out. None is given where a barrier is too low for the theory, or from a molecule that the method binds by under 3kT. They haven't been checked against measurements, and aren't rates of growth or etching.", "tables": [{"of": "From the gas over the saddle. It's for a free site and an ideal gas at 1 Torr, and holds while adsorbed molecules mostly desorb again. None is given where they would mostly fill the site.", "rates": [{"celsius": 200, "log10_per_second": {"r²SCAN+rVV10": null, "CCSD(T) on a cluster": 1.8, "HSE06-D3(BJ)": 4.3, "rev-vdW-DF2": 4.9, "RPBE": 1.2, "ωB97M-V": 2.0}}, {"celsius": 300, "log10_per_second": {"r²SCAN+rVV10": 4.8, "CCSD(T) on a cluster": 1.7, "HSE06-D3(BJ)": 3.7, "rev-vdW-DF2": 4.3, "RPBE": 1.2, "ωB97M-V": 1.9}, "spread_in_decades": 3.1}, {"celsius": 400, "log10_per_second": {"r²SCAN+rVV10": 4.3, "CCSD(T) on a cluster": 1.7, "HSE06-D3(BJ)": 3.4, "rev-vdW-DF2": 3.9, "RPBE": 1.2, "ωB97M-V": 1.8}, "spread_in_decades": 2.6}]}, {"of": "From the adsorbed complex over the saddle. The molecule can desorb instead, so this doesn't rank gases by how readily they react.", "rates": [{"celsius": 100, "log10_per_second": {"r²SCAN+rVV10": 4.8, "CCSD(T) on a cluster": 1.0, "HSE06-D3(BJ)": 3.2, "rev-vdW-DF2": 5.3, "RPBE": 4.4, "ωB97M-V": 1.4}, "spread_in_decades": 4.3}, {"celsius": 200, "log10_per_second": {"r²SCAN+rVV10": 6.3, "CCSD(T) on a cluster": 3.3, "HSE06-D3(BJ)": 5.1, "rev-vdW-DF2": 6.7, "RPBE": 6.1, "ωB97M-V": 3.6}, "spread_in_decades": 3.4}, {"celsius": 300, "log10_per_second": {"r²SCAN+rVV10": 7.3, "CCSD(T) on a cluster": 4.8, "HSE06-D3(BJ)": 6.3, "rev-vdW-DF2": 7.6, "RPBE": 7.1, "ωB97M-V": 5.1}, "spread_in_decades": 2.8}, {"celsius": 400, "log10_per_second": {"r²SCAN+rVV10": 8.0, "CCSD(T) on a cluster": 5.9, "HSE06-D3(BJ)": 7.2, "rev-vdW-DF2": 8.3, "RPBE": 7.8, "ωB97M-V": 6.1}, "spread_in_decades": 2.4}]}, {"of": "Backwards from the path's end over the saddle. The molecule can desorb instead, so this doesn't rank gases by how readily they react.", "rates": [{"celsius": 100, "log10_per_second": {"r²SCAN+rVV10": -1.3, "CCSD(T) on a cluster": -4.6, "HSE06-D3(BJ)": -2.0, "rev-vdW-DF2": -1.1, "RPBE": null, "ωB97M-V": -4.3}, "spread_in_decades": 3.5}, {"celsius": 200, "log10_per_second": {"r²SCAN+rVV10": 1.4, "CCSD(T) on a cluster": -1.2, "HSE06-D3(BJ)": 0.8, "rev-vdW-DF2": 1.5, "RPBE": null, "ωB97M-V": -1.0}, "spread_in_decades": 2.7}, {"celsius": 300, "log10_per_second": {"r²SCAN+rVV10": 3.1, "CCSD(T) on a cluster": 1.0, "HSE06-D3(BJ)": 2.7, "rev-vdW-DF2": 3.3, "RPBE": null, "ωB97M-V": 1.2}, "spread_in_decades": 2.3}, {"celsius": 400, "log10_per_second": {"r²SCAN+rVV10": 4.4, "CCSD(T) on a cluster": 2.6, "HSE06-D3(BJ)": 4.0, "rev-vdW-DF2": 4.5, "RPBE": null, "ωB97M-V": 2.7}, "spread_in_decades": 1.9}]}]}, "states": {"about": "All of these are r²SCAN+rVV10's, unless a key names another method. An atom's number is its place in the cell, and a bonded neighbour is any atom within about 1.3 times the sum of the covalent radii, which at a saddle can be a mere contact. Energies count from the surface before the step, with any arriving gas far away. An imaginary wavenumber is from DFT's curvature along a direction that the optimiser's model gave, so its size is a lower limit. Stiff vibrations are the harmonic ones above 1300 cm⁻¹, of the atoms around the reacting bonds alone. A slab's gap and edges are those of the whole thin slab at its k-points, surface states and underside included, so they aren't the material's own. Where a molecule has no bound empty level, its LUMO is a state of its box. The dipole is the whole cell's, and is positive where its positive end is on top.", "in_order": [{"state": "the surface before the step", "is": "a minimum", "lengths_Å": {"H108–C114": 3.79, "O104–H108": 0.98, "Al112–C114": 1.97}, "bonded_neighbours_Å": {"O104": "H108 0.98, Si81 1.68, Al112 2.01", "H108": "O104 0.98", "Al112": "O98 1.75, O104 2.01, C121 1.96, C114 1.97", "C114": "H118 1.10, H119 1.10, C113 1.54, Al112 1.97"}, "bader_charges_e": {"O104": -1.52, "H108": 0.65, "Al112": 2.46, "C114": -0.67}, "gap_eV": {"r²SCAN+rVV10": 4.29, "HSE06-D3(BJ)": 5.12}, "band_edges_from_the_vacuum_eV": {"r²SCAN+rVV10": {"highest_filled": -5.91, "lowest_empty": -1.62}, "HSE06-D3(BJ)": {"highest_filled": -6.53, "lowest_empty": -1.41}}, "dipole_e_Å": -0.13}, {"state": "the arriving gas", "is": "a molecule of H₂O", "lengths_Å": {"O127–H128": 0.96}, "stiff_vibrations_per_cm": [1642, 3811, 3913], "bonded_neighbours_Å": {"O127": "H128 0.96, H129 0.96", "H128": "O127 0.96"}, "bader_charges_e": {"O127": -1.13, "H128": 0.57}, "homo_lumo_gap_eV": {"r²SCAN+rVV10": 7.22, "HSE06-D3(BJ)": 7.97}}, {"state": "the adsorbed complex", "is": "a minimum off the path, the lowest that was found with the gas whole, which may lie at another site", "energy_eV": -1.02, "lengths_Å": {"O127–H128": 0.99, "O127–Al112": 1.91, "H128–O104": 1.63}, "bonded_neighbours_Å": {"O104": "H108 0.96, Si81 1.65", "Al112": "O98 1.78, O127 1.91, C114 1.97, C121 1.97", "O127": "H129 0.98, H128 0.99, Al112 1.91", "H128": "O127 0.99"}, "bader_charges_e": {"O104": -1.43, "Al112": 2.46, "O127": -1.36, "H128": 0.66, "sum over the atoms from the gas": -0.05}, "gap_eV": {"r²SCAN+rVV10": 4.19, "HSE06-D3(BJ)": 4.99}, "dipole_e_Å": -0.01, "other_bonds_since_the_reactants": "O104–Al112 parted"}, {"state": "the path's start", "is": "a minimum", "energy_eV": -0.96, "lengths_Å": {"Al112–O127": 1.92, "H128–O104": 1.63, "H108–C114": 3.63, "O127–H128": 0.99, "O104–H108": 0.96, "Al112–C114": 1.98}, "other_bonds_since_the_reactants": "O104–Al112 parted"}, {"state": "the saddle", "is": "a saddle", "energy_eV": -0.34, "lengths_Å": {"Al112–O127": 1.83, "H128–O104": 1.4, "H108–C114": 1.39, "O127–H128": 1.06, "O104–H108": 1.26, "Al112–C114": 2.1}, "angles_deg": {"H128–O127–Al112": 103, "C114–Al112–O127": 100, "O127–H128–O104": 154, "H108–O104–H128": 83, "O104–H108–C114": 165, "Al112–C114–H108": 73}, "imaginary_wavenumber_per_cm": 1128, "bonded_neighbours_Å": {"O104": "Si81 1.60", "H108": "C114 1.39", "Al112": "O98 1.74, O127 1.83, C121 1.95, C114 2.10", "C114": "H119 1.10, H118 1.11, H108 1.39, C113 1.53, Al112 2.10", "O127": "H129 0.98, H128 1.06, Al112 1.83", "H128": "O127 1.06"}, "bader_charges_e": {"O104": -1.49, "H108": 0.46, "Al112": 2.49, "C114": -0.62, "O127": -1.41, "H128": 0.66}, "gap_eV": {"r²SCAN+rVV10": 5.07, "HSE06-D3(BJ)": 5.91}, "dipole_e_Å": 0.17, "other_bonds_since_the_reactants": "O104–Al112 parted"}, {"state": "the path's end", "is": "a minimum", "energy_eV": -1.43, "lengths_Å": {"Al112–O127": 1.71, "H128–O104": 0.99, "H108–C114": 1.1, "O127–H128": 1.66, "O104–H108": 2.57, "Al112–C114": 2.67}, "bonded_neighbours_Å": {"O104": "H128 0.99, Si81 1.60", "H108": "C114 1.10", "Al112": "O127 1.71, O98 1.73, C121 1.94", "C114": "H119 1.09, H108 1.10, H118 1.11, C113 1.52", "O127": "H129 0.97, Al112 1.71", "H128": "O104 0.99"}, "bader_charges_e": {"O104": -1.51, "H108": -0.01, "Al112": 2.48, "C114": -0.01, "O127": -1.48, "H128": 0.66}, "gap_eV": {"r²SCAN+rVV10": 5.44, "HSE06-D3(BJ)": 6.31}, "dipole_e_Å": 0.24, "other_bonds_since_the_reactants": "O104–Al112 parted"}, {"state": "the surface after the step", "is": "a minimum", "lengths_Å": {"Al112–O127": 1.7, "H128–O104": 0.99, "O127–H128": 1.67}, "stiff_vibrations_per_cm": [1435, 2995, 3058, 3282, 3624], "bonded_neighbours_Å": {"O104": "H128 0.99, Si81 1.59", "Al112": "O127 1.70, O98 1.72, C121 1.94", "O127": "H129 0.97, Al112 1.70", "H128": "O104 0.99"}, "bader_charges_e": {"O104": -1.51, "Al112": 2.47, "O127": -1.49, "H128": 0.66}, "gap_eV": {"r²SCAN+rVV10": 5.52, "HSE06-D3(BJ)": 6.37}, "band_edges_from_the_vacuum_eV": {"r²SCAN+rVV10": {"highest_filled": -7.05, "lowest_empty": -1.53}, "HSE06-D3(BJ)": {"highest_filled": -7.72, "lowest_empty": -1.35}}, "dipole_e_Å": 0.05, "other_bonds_since_the_reactants": "O104–Al112 parted"}, {"state": "the leaving gas", "is": "a molecule of C₂H₆", "lengths_Å": {"H108–C114": 1.09}, "bonded_neighbours_Å": {"H108": "C114 1.09", "C114": "H118 1.09, H108 1.09, H119 1.09, C113 1.52"}, "bader_charges_e": {"H108": -0.02, "C114": 0.06}, "homo_lumo_gap_eV": {"r²SCAN+rVV10": 8.37, "HSE06-D3(BJ)": 8.77}}]}, "structures": {"about": "Positions in Å of the reacting groups and the atoms that hold them, with the vacuum along +z. The slab is periodic in its plane, so two bonded atoms may be printed a cell apart. The minima and saddles are r²SCAN+rVV10's.", "the path's start": "Si81 5.14 12.33 12.76; O98 1.25 11.21 13.84; O104 5.08 11.68 14.28; H108 5.70 12.06 14.90; Al112 1.72 10.91 15.50; C113 3.31 12.48 17.49; C114 2.39 12.61 16.27; H115 4.20 11.89 17.27; H116 3.66 13.45 17.87; H117 2.81 11.98 18.32; H118 1.53 13.24 16.55; H119 2.93 13.15 15.48; C121 0.51 9.70 16.45; O127 3.38 9.97 15.29; H128 4.07 10.57 14.92; H129 3.52 9.12 14.85", "the saddle": "Si81 5.05 12.37 12.84; O98 1.46 11.30 13.84; O104 4.82 11.80 14.33; H108 3.85 12.18 15.04; Al112 2.19 10.86 15.36; C113 3.80 12.41 17.38; C114 3.04 12.64 16.07; H115 4.87 12.32 17.18; H116 3.66 13.23 18.09; H117 3.48 11.49 17.87; H118 1.97 12.79 16.28; H119 3.30 13.63 15.65; C121 0.97 10.00 16.61; O127 3.69 9.85 15.13; H128 4.38 10.53 14.71; H129 3.91 8.96 14.77", "the path's end": "Si81 5.09 12.31 12.84; O98 1.29 11.21 13.86; O104 5.06 11.74 14.33; H108 2.86 12.45 15.46; Al112 1.79 10.35 15.27; C113 3.86 12.54 17.37; C114 2.60 12.57 16.52; H115 4.55 13.32 17.04; H116 3.63 12.71 18.42; H117 4.37 11.59 17.27; H118 1.89 11.80 16.86; H119 2.05 13.51 16.60; C121 0.39 9.61 16.38; O127 3.43 9.88 15.27; H128 4.46 11.01 14.63; H129 3.84 9.08 14.90"}, "run_times": ["search for the lowest product with the learned potential PET-MAD and D3(BJ), 2 runs (129 to 134 atoms): 365 to 508 s each on 16 vCPUs (AMD EPYC, Intel Xeon).", "first guesses at the step's saddles with the learned potential PET-MAD and D3(BJ), 2 runs (129 to 134 atoms): 362 to 403 s each on 16 vCPUs (Intel Xeon).", "relaxations with a learned potential, and not DFT, 3 runs (121 to 129 atoms): 45 to 62 s each on one shared H100.", "checks of the proposed structures with the learned potential PET-MAD and D3(BJ), 3 runs (129 to 134 atoms): 45 to 562 s each on 8 vCPUs (AMD EPYC, Intel Xeon).", "r²SCAN+rVV10 relaxation in our DFT code, with the learned potential PET-MAD choosing the steps, 16 runs (112 to 129 atoms): 32 to 113 s each on 16 vCPUs (AMD EPYC).", "r²SCAN+rVV10 single point in our DFT code, with a search for lower electronic states, 19 runs (112 to 129 atoms): 43 to 94 s each on 16 vCPUs (AMD EPYC, Intel Xeon).", "r²SCAN+rVV10 relaxation of a molecule in our DFT code, with the learned potential PET-MAD choosing the steps, 4 runs (3 to 22 atoms): 12 to 64 s each on 8 vCPUs (AMD EPYC).", "r²SCAN+rVV10 single point of a molecule in our DFT code, with a search for lower electronic states, 4 runs (3 to 22 atoms): 15 to 40 s each on 8 vCPUs (AMD EPYC).", "search for the step's paths with the learned potential PET-MAD and D3(BJ) (129 atoms): 5,701 s on 16 vCPUs (AMD EPYC).", "searches for saddles and their ends with a learned potential, and not DFT, 3 runs (129 atoms): 32 to 358 s each on one shared H100.", "turning groups about their bonds, with no energies: 2 s on 4 vCPUs (AMD EPYC).", "r²SCAN+rVV10 search for saddles and their ends in our DFT code, with the learned potential PET-MAD choosing the steps (129 atoms): 2,102 s on 16 vCPUs (AMD EPYC).", "rev-vdW-DF2 single point in our DFT code, with a search for lower electronic states, 2 runs (121 to 126 atoms): 49 to 67 s each on 16 vCPUs (AMD EPYC).", "RPBE single point in our DFT code, with a search for lower electronic states, 2 runs (121 to 126 atoms): 35 to 40 s each on 16 vCPUs (Intel Xeon).", "HSE06-D3(BJ) single point in our DFT code, with a search for lower electronic states, 2 runs (121 to 126 atoms): 13 to 14 s each on one H200.", "ωB97M-V single point in our DFT code, with a search for lower electronic states, 2 runs (121 to 126 atoms): 25 s each on one H200.", "rev-vdW-DF2 single point of a molecule in our DFT code, with a search for lower electronic states, 2 runs (3 to 8 atoms): 11 to 20 s each on 8 vCPUs (AMD EPYC).", "RPBE single point of a molecule in our DFT code, with a search for lower electronic states, 2 runs (3 to 8 atoms): 6 to 9 s each on 8 vCPUs (AMD EPYC).", "HSE06-D3(BJ) single point of a molecule in our DFT code, with a search for lower electronic states, 2 runs (3 to 8 atoms): 12 to 24 s each on 8 vCPUs (AMD EPYC).", "ωB97M-V single point of a molecule in our DFT code, with a search for lower electronic states, 2 runs (3 to 8 atoms): 34 to 55 s each on 8 vCPUs (AMD EPYC).", "rev-vdW-DF2 single points on 4 structures in our DFT code, with a search for lower electronic states (129 atoms): 191 s on 16 vCPUs (AMD EPYC).", "RPBE single points on 4 structures in our DFT code, with a search for lower electronic states (129 atoms): 141 s on 16 vCPUs (AMD EPYC).", "HSE06-D3(BJ) single points on 4 structures in our DFT code, with a search for lower electronic states (129 atoms): 60 s on one H200.", "ωB97M-V single points on 4 structures in our DFT code, with a search for lower electronic states (129 atoms): 126 s on one H200.", "r²SCAN+rVV10 force constants by finite differences in our DFT code, 5 runs (121 to 129 atoms): 722 to 1,154 s each on 16 vCPUs (AMD EPYC).", "r²SCAN+rVV10 force constants by finite differences in our DFT code, 2 runs (3 to 8 atoms): 35 to 142 s each on 8 vCPUs (AMD EPYC).", "single points of a molecule or a capped cluster in HSE06-D3(BJ), ωB97M-V, r²SCAN+rVV10, in a triple-zeta basis, in our DFT code, 7 runs (3 to 23 atoms): 4 to 17 s each on 8 vCPUs (AMD EPYC, Intel Xeon).", "CCSD(T) of a molecule or a capped cluster in a triple-zeta basis, with MP2 in a quadruple-zeta one, in our DFT code, 5 runs (15 to 23 atoms): 20 to 164 s each on 16 vCPUs (AMD EPYC).", "CCSD(T) of a molecule or a capped cluster in a triple-zeta basis, with MP2 in a quadruple-zeta one, in our DFT code, 2 runs (3 to 8 atoms): 4 to 6 s each on 8 vCPUs (AMD EPYC, Intel Xeon)."]}